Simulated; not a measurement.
{"formula": "HgIn4Se3", "space_group": "Pmn2_1", "property": "dielectric response", "method": {"name": "r²SCAN perturbation theory for the field, and r²SCAN+rVV10 finite displacements for the vibrations, at 0 K", "program": "dft", "known_error": "In our tests against measurements, in r²SCAN, electronic permittivities were typically 5% off (81 crystals)."}, "notes": ["HSE06, or a U, can also open a gap in a crystal that is really a metal, and an insulator's response then doesn't apply to it.", "The remaining notes are on the crystal's structure and ground state.", "The ground state's two gaps alone don't show whether spin–orbit coupling has inverted the bands."], "caution": "The crystal's structure or ground state is in some doubt; see the notes after the results.", "values": {"static_permittivity": null, "electronic_permittivity": null, "ionic_permittivity": null, "refractive_index": null, "principal_refractive_indices": null, "birefringence": null, "reflectance_below_the_gap": null, "electronic_polarisability_Å3_per_formula_unit": null, "static_permittivity_tensor": null, "electronic_permittivity_tensor": null, "born_charges_e": null, "infrared_active_frequencies_cm-1": null, "permittivity_that_each_adds": null, "other_optical_frequencies_cm-1": null, "highest_polar_longitudinal_frequency_cm-1": null}, "structure": {"cell": {"a": 9.119, "b": 8.086, "c": 6.993}, "sites": [["Hg", "2a", 0, 0.1376, 0], ["In", "2a", 0, 0.1514, 0.3995], ["In", "2a", 0, 0.8123, 0.9305], ["In", "4b", 0.2366, 0.3299, 0.9349], ["Se", "2a", 0, 0.7909, 0.5424], ["Se", "4b", 0.2468, 0.6503, 0.0407]], "relaxed_in": "r²SCAN+rVV10", "starting_structure": "a calculated one from the Alexandria database"}, "ground_state": {"method": "r²SCAN+rVV10", "program": "dft", "energy_above_hull_meV_per_atom": 124, "magnetic_order": "none"}, "notes_on_the_results": {"notes": ["No permittivity is given. In r²SCAN+rVV10 the crystal has no gap, so it screens a steady field completely.", "The crystal has no gap in r²SCAN+rVV10, and a separate run found one of 0.13 eV in HSE06. Band gap in HSE06, with spin–orbit coupling: 0.16 eV, against 0.13 eV without it. With it the least direct gap is 0.24 eV.", "The remaining notes are on the crystal's structure and ground state.", "The ground state's bands, in r²SCAN+rVV10, touch or overlap only slightly, and that functional can close a real gap."]}}